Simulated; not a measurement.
{"film": "Ir", "face": "Ir(211)", "precursor": "Ir(hfac)(CO)2", "co_reactants": ["NH3"], "abbreviations": {"Hhfac": "hexafluoroacetylacetone (enol), C5H2O2F6", "hfac": "hexafluoroacetylacetonate, C5HO2F6"}, "about": "A calculated cycle of thermal atomic layer deposition (ALD), in growth on one face of the film itself, so it says nothing of nucleation on another material. Its values are calculated, and use a measurement only where they say so. The precursor and the process may never have been tried, and volatility wasn't calculated. * marks an adsorbed species, (g) a gas and (s) a solid. Formulas show which atoms are joined, and no multiple bonds.", "caveat": "In rev-vdW-DF2's tests of this slab with Cl, CO and an adatom, a finer k-mesh than the energies' moved an energy of adsorption by up to 0.008 eV (0.4%), a wider cell (where the site was the same) by 0.009 eV (0.5%), and more held layers by 0.02 eV (1.2%), where the percentages are of those energies' mean size.", "series": ["Thermal ALD on Ir(211) with NH3, in which the metal's precursor changes", "Thermal ALD on Ir(211) from Ir(hfac)(CO)2, in which the co-reactant changes", "Thermal ALD from Ir(hfac)(CO)2 and NH3, in which the film or its face changes"], "conditions": "Ir(hfac)(CO)2 at 10 Pa for 2 s, then NH3 at 100 Pa for 10 s, each followed by 5 s in vacuum.", "method": {"slab": "The slab was cut from the crystal at rev-vdW-DF2's lattice (a = 3.859 Å), and is 8.5 Å thick, with its lowest 50% of atoms held. It has (111) terraces three atoms wide, between (100) steps.", "dft": "Plane-wave PAW DFT in our DFT code. Each adsorbed fragment and each step was calculated alone on a slab about 11 to 14 Å wide. Learned potentials proposed poses and paths, and rev-vdW-DF2 gave the structures and the adsorbates' harmonic vibrations. r²SCAN+rVV10, optB88-vdW and RPBE are single points on those. optB88-vdW is close kin to rev-vdW-DF2, so their agreement shows little. RPBE has no dispersion, and can leave a molecule unbound on those structures, which acts as a false barrier to its landing, so its kinetics means little for bulky precursors.", "network": "The steps were listed by rule: the loss of each ligand, the scissions of small fragments, chosen transfers of H and of ligands, and the ways to volatile products. A step outside that list may be faster. A metal complex or silane that any of our cycles doses is taken only in the pose in which it lands, even where a step makes it on the face. Some have a form that is lower by 0.2 to about 2 eV, so such a step can be far too slow. A larger ligand breaks down only by the one or two routes that a rough search with the learned potential PET-MAD found easiest, and takes H in one order. That choice matters: for one Ru precursor, adding other cycles' carbon fragments cut the growth 7 to 600 times, and the precursor's own deposition thousands of times.", "rates": "Harmonic transition-state theory, on the adsorbates' own modes less a saddle's lowest, with those under 50 cm⁻¹ raised to that, and ideal gases with their full entropy. There's no tunnelling, and equivalent paths count once. Diffusion and a molecule's landing in its adsorbed state are assumed to have no barrier. An atom joins or leaves a solid, with no barrier, as a bare adatom. On a flat face a lone one usually lies well above the solid, so the last ligand may leave more easily at a real step or island. A metal atom can also do so with one of the face's O, as at a kink, and in a further run with one halogen. Either can give etching, which may or may not be real. Where DFT's layers of a compound film's own elements, or of Al or Zn, gather into islands, atoms also pass straight between those and the solids, which can speed etching as well as growth, though a step's values are a lone adatom's. Other atoms first have to leave theirs.", "simulation": "Our own mean-field rate equations, with 15 sites a nm² and nothing fitted to measurements, ran from the clean face for up to 100 cycles. Residues can go on building up for thousands, so even a growth that isn't marked as still changing may later fall, or stop. By-products never return, one with a metal, Si or B but no C or H leaves no faster than its vapour pressure in that functional allows (where it isn't also a reactant, and the calculated solids and 100 Pa of O2 can make it up; RPBE's is often many powers of ten above the others', and can give false etching), and the face keeps its structure. In a cycle, residues stay on top and block the face, and a solid that their chemical potentials favour is only noted. The precursor was also run by itself, on the steps that all its cycles on this face share, and once more with its metal's carbides, nitrides, oxides and phosphides free to grow and one atomic layer of the film within reach. Any carbon of its own can also become graphite, with no barrier, in a third such run, and in no other. In those three its own O, and its N except on a nitride, are crowded as its other fragments are. No other solid has a surface of its own, so the model can miss the growth of an oxide that ends a real window. The cycles ended sooner only where they repeated exactly, or were very slow to integrate. Any others are marked as still changing if their deposit varied by over 5% plus 0.005 atoms a nm² in the last 30, unless they swing. A swing's mean can depend on the time steps. Bare foreign adatoms that are under 1e-20 a site name no solid, unless the face also holds islands of them, or bare carbon chains.", "crowding": "A fragment's binding weakens as in DFT's layers of it, or of one with the same two or more atoms other than H, and steeply beyond the densest, which a small cell can make too sharp for a large ligand. Any other, and NH3, is raised by the layer's spreading pressure times its van der Waals footprint, and if it's volatile by at most its binding. Any attraction in DFT's layers is left out, unless single atoms gather into islands. A gas with a calculated vapour pressure counts as volatile above 1e-4 Pa, a sharp switch that can itself start or stop the growth. Only this cycle's own layers lend their curves, so another cycle on this face may crowd the same fragment differently. A molecule that may lie on top of the layer takes almost no room, so one that evaporates slowly can pile up past a layer. A metal complex's saddle is raised as its reactants are, and any other by the mean of its two sides. There are no hydrogen bonds between unlike species, so NH3 and H2O are hindered too much. In 5678 of our rev-vdW-DF2 calculations of a fragment or a saddle in a layer of another, made after this rule was chosen, the mean rise was 0.52 eV, and 0.80 eV by this rule, whose mean error was 0.50 eV (77% of the rises' mean size). 40% of those layers were of O, CO, Cl or F, and 75% on pure metals. A full layer can jam, since a step's products need their whole size in it, which can give a false lack of growth. Growth can be very sensitive to those sizes: making one residue 7% smaller cut one cycle's a hundredfold, and giving fragments that differ only in H their own sizes, in place of one, moved some onsets by over 200 K, in several functionals alike. The model also assumes that H crowds only H, that bare metal atoms crowd only each other, that a co-reactant's own O, N, halogen, Si, B, Al or Zn species crowd only each other (but for O beside a halide or oxide precursor), and that all the rest crowd each other. In DFT's layers those groups do crowd each other. The assumption stands in for a real layer's defects and for reactions on top of it, so the groups' amounts can add up to more than a real face holds. One further run has a single group. Where a layer was calculated in two cells, and its lone fragment binds more strongly in the wider one than in the narrower, that gain is left out, as is any smaller repulsion."}, "checks_against_measurements": ["This model missed our pass mark against published processes (70% of each outcome right, and temperatures within 50 K, better than guessing their median and 75% in order). So did an earlier version, whose cases guided its changes. It ran at its own doses, on flat faces, and is fitted to no case, but wasn't built blind to any. Growth counted, self-limited or not, at any temperature that the paper tried, unless one foreign solid stayed favoured. The figures are rev-vdW-DF2's. Its new cases are too few for a pass. Of 6 processes that grew the metal, it grew it in 3, but all of those are just old cases with one more dose. In 6 that grew an oxide or a nitride, it grew no metal, but nothing else either. For 7 precursors, its temperatures of decomposition were a mean 219 K from the published ones (42% of the absolute temperature; +162 K with its sign), or 120 K (23%; +40 K) if their carbon can become graphite, against 85 K for guessing their median. Many of the published ones are only upper bounds, and one is disputed. On the old cases, which are no test of the changes, it grew the metal in 19 of the 24 that did (RPBE in 4, and rev-vdW-DF2 in 2 if every adsorbate crowds every other), and wrongly in 3 of the 11 that didn't. It was off by 78 K (16%; +58 K) in 18 lowest reported temperatures of growth, against 47 K for guessing, and by 267 K (50%; +255 K) in 8 of decomposition, or 126 K (24%; +37 K) with graphite, against 86 K. Temperatures outside 50 to 650 °C count as those ends, and without graphite 9 of the 15 precursors didn't decompose below 650 °C. Most of the processes that grew the metal burn the ligands of Ru, Rh or Ir, and none confirms the model's growth from a chloride, or of a silicide or an aluminide.", "Against the tabulated enthalpies of 26 whole reactions of 12 precursors (halides, carbonyls and RuO₄), for each molecule of precursor, the mean absolute error was 1.57 eV (47% of the mean size) in rev-vdW-DF2, 1.59 (47%) in r²SCAN+rVV10, 1.94 (57%) in optB88-vdW and 1.76 (52%) in RPBE. Every one was too far uphill in every method, so the methods' spread doesn't show this error. VASP repeated three of them in all but RPBE, and was a further 0.05 to 0.36 eV uphill (2% to 13% of the error). In rev-vdW-DF2, 93 differences between them of over 0.3 eV (5.1 on average) were 15% off, and 95% had the right sign. So rev-vdW-DF2 missed our pass mark (0.5 eV and 15%). For 3 that burn two precursors' ligands, the mean absolute error was 5.53 eV (8.9% of the mean size) in rev-vdW-DF2, 4.46 (7.1%) in r²SCAN+rVV10, 5.67 (9.1%) in optB88-vdW and 4.88 (7.8%) in RPBE. So rev-vdW-DF2 missed our pass mark (the same).", "Against 15 barriers of small molecules on Ru, Rh, Ir and NiAl, derived from measurements (three are those of functionals that match molecular beams, one of them RPBE), the mean absolute error was 0.41 eV (46% of the mean size) in rev-vdW-DF2, 0.50 (55%) in r²SCAN+rVV10, 0.35 (39%) in optB88-vdW and 0.16 (18%) in RPBE. On average rev-vdW-DF2 put the 7 from the gas 0.56 eV (77%) too low, the 5 splittings on the surface 0.29 eV (31%) too low and the 3 recombinations 0.28 eV (22%) too high. In rev-vdW-DF2, 29 differences between them of over 0.2 eV (0.87 on average) were 58% off, and 86% had the right sign. So rev-vdW-DF2 missed our pass mark (0.2 eV and 25%, with differences under 50% off and 85% right in sign). RPBE met it. Trends between faces are barely tested. No measured case had a halogen, a precursor or a large ligand, or was on Mo or a silicide.", "Against 9 binding energies of H, O and small molecules on Ru, Rh and Ir, derived from measurements, the mean absolute error was 0.33 eV (29% of the mean size) in rev-vdW-DF2, 0.49 (43%) in r²SCAN+rVV10, 0.33 (29%) in optB88-vdW and 0.29 (25%) in RPBE. In rev-vdW-DF2, all of them were too strong. RPBE's error is mostly that of NH₃ and two alkanes, which it binds too weakly or not at all. In rev-vdW-DF2, 7 differences between them of over 0.2 eV (0.61 on average) were 25% off, and 100% had the right sign. So rev-vdW-DF2 missed our pass mark (0.2 eV and 25%, with differences under 50% off and 85% right in sign). Trends between faces are barely tested. No measured case had a halogen, a precursor or a large ligand, or was on Mo or a compound."], "this_network": {"fragments": 71, "steps": {"with a saddle": 107, "with no saddle on their lowest proposed path": 3, "with an estimated top": 1, "dropped, since a fragment of theirs falls apart by itself": 1}, "layers": 18}, "how_steps_are_given": "Each functional's list is the reaction energy and the barrier (electronic, in eV), and log10 of the rate constant per second at 200, 300 and 400 °C. All are for the bare face, and count from reactants that lie apart, so crowding changes them. A rate is the constant times each reactant's coverage, and a landing's is for one site at its dose's pressure. The bonds and the prefactor are rev-vdW-DF2's, and the prefactor goes with the electronic barrier at 300 °C. The lists of fastest steps rank only scissions, chosen transfers and desorption, and not additions or most other reverse steps, which may be faster.", "cycle": {"simulation": "rev-vdW-DF2's at 350 °C", "outcome": "self-limited growth", "its last cycle's balance for each Ir atom, to two figures, without traces but with side reactions, which an endless supply of gas can make huge": "Ir(hfac)(CO)2(g) + 11000 NH3(g) → Ir(s) + 1.4 CF3CHO(g) + 1.6 HCN(g) + 2.6 CO(g) + 16000 H2(g) + 5400 N2(g) + 1.8 HF(g)", "route": "One closed route along that cycle's net flows, for one unit of Ir. Others run beside it, so its net reaction needn't be the balance.", "net": {"reaction": "Ir(hfac)(CO)2(g) + NH3(g) → Ir(s) + 2 CF3CHO(g) + HCN(g) + 2 CO(g) + 1/2 H2(g)", "electronic energy, and free energy at 200, 300 and 400 °C with each gas at 1 bar, in eV": {"rev-vdW-DF2": [4.14, 0.94, 0.36, -0.22], "r²SCAN+rVV10": [4.55, 1.35, 0.76, 0.19], "optB88-vdW": [4.1, 0.9, 0.32, -0.26], "RPBE": [3.69, 0.49, -0.09, -0.67]}, "agreement": "The functionals disagree on the sign at 300 °C, where they differ by up to 0.85 eV, or 222% of its mean size.", "by_other_methods": {"about": "Enthalpy at 298 K, partly from measurement. The gases and the solid's free atoms are in each method, in Gaussians, with rev-vdW-DF2's vibrations. The atoms condense by their elements' measured enthalpies of sublimation (CRC Handbook, 2000), and a compound forms from its elements in rev-vdW-DF2. It has no spin–orbit coupling, whose lowering of a heavy atom would put deposition further downhill. No rate or simulation uses it. Against the tabulated enthalpies of 12 reductions of gaseous halides and oxides by H₂, the mean absolute error was 0.46 eV (20% of the mean size) in ωB97M-V, 0.55 (23%) in ωB97M(2) and 0.35 (15%) in CCSD(T). So ωB97M-V missed our pass mark (0.5 eV and 15%). On the 26 reactions by which the slabs' methods were checked, the mean absolute error was 0.72 eV (21% of the mean size) in ωB97M-V, 0.85 (25%) in ωB97M(2) and 0.32 (9.4%) in CCSD(T). On the 3 that burn ligands, the mean absolute error was 1.68 eV (2.7% of the mean size) in ωB97M-V, 1.68 (2.7%) in ωB97M(2) and 0.32 (2.1%) in CCSD(T) (on the 1 that gave a value). No scored case had Rh or Ir.", "enthalpy_at_25_°C_eV": {"CCSD(T)": 3.14, "ωB97M-V": 3.01, "ωB97M(2)": 3.66}}}, "doses": [{"dose": "Ir(hfac)(CO)2", "sum": "Ir(hfac)(CO)2(g) → Ir(s) + CC(CF3)O* + CF3CHO(g) + 2 CO(g)", "steps": [{"step": "Ir(hfac)(CO)2(g) → Ir(hfac)(CO)2*", "rev-vdW-DF2": [-4.2, 0.0, 3.6, 3.5, 3.5], "r²SCAN+rVV10": [-5.01, 0.0, 3.6, 3.5, 3.5], "optB88-vdW": [-4.12, 0.0, 3.6, 3.5, 3.5], "RPBE": [-1.64, 0.0, 3.6, 3.5, 3.5]}, {"step": "Ir(hfac)(CO)2* → Ir(CO)2* + hfac*", "rev-vdW-DF2": [-0.79, 0.31, 9.7, 10.3, 10.8], "r²SCAN+rVV10": [-0.79, 0.34, 9.4, 10.0, 10.5], "optB88-vdW": [-0.74, 0.26, 10.2, 10.8, 11.1], "RPBE": [-1.18, 0.08, 12.2, 12.4, 12.5], "bonds_at_the_saddle": "Ir–O 3.08 Å", "log10_prefactor": 13.0}, {"step": "hfac* → CHC(CF3)O* + CF3CO*", "rev-vdW-DF2": [-0.48, 0.61, 7.0, 8.1, 8.9], "r²SCAN+rVV10": [-0.49, 0.65, 6.6, 7.7, 8.6], "optB88-vdW": [-0.47, 0.59, 7.2, 8.3, 9.0], "RPBE": [-0.75, 0.59, 7.1, 8.2, 9.0], "bonds_at_the_saddle": "C–C 2.08 Å", "log10_prefactor": 13.4}, {"step": "CHC(CF3)O* → CF3CO* + CH*", "rev-vdW-DF2": [-0.52, 0.89, 4.3, 5.9, 7.0], "r²SCAN+rVV10": [-0.63, 0.89, 4.3, 5.8, 6.9], "optB88-vdW": [-0.47, 0.96, 3.5, 5.2, 6.4], "RPBE": [-0.51, 1.02, 2.9, 4.7, 5.9], "bonds_at_the_saddle": "C–C 1.81 Å", "log10_prefactor": 13.7}, {"step": "Ir(CO)2* → Ir(CO)* + CO*", "rev-vdW-DF2": [-0.34, 0.08, 12.1, 12.2, 12.3], "r²SCAN+rVV10": [-0.41, 0.05, 12.3, 12.4, 12.5], "optB88-vdW": [-0.35, 0.06, 12.2, 12.3, 12.4], "RPBE": [-0.48, 0.05, 12.4, 12.5, 12.5], "bonds_at_the_saddle": "Ir–C 2.37 Å", "log10_prefactor": 12.9}, {"step": "Ir(CO)* → Ir* + CO*", "rev-vdW-DF2": [-0.03, 0.45, 8.0, 8.8, 9.3], "r²SCAN+rVV10": [-0.07, 0.46, 7.9, 8.7, 9.3], "optB88-vdW": [-0.03, 0.46, 7.8, 8.6, 9.2], "RPBE": [-0.01, 0.52, 7.1, 8.1, 8.8], "bonds_at_the_saddle": "Ir–C 2.41 Å", "log10_prefactor": 12.7}, {"step": "CO* → CO(g)", "times": "2", "rev-vdW-DF2": [2.45, 2.45, -9.7, -5.3, -2.3], "r²SCAN+rVV10": [2.71, 2.71, -12.5, -7.6, -4.2], "optB88-vdW": [2.4, 2.4, -9.1, -4.8, -1.9], "RPBE": [2.14, 2.14, -6.4, -2.6, 0.1], "log10_prefactor": 16.2}, {"step": "CH* → C* + H*", "rev-vdW-DF2": [0.05, 0.94, 4.4, 6.0, 7.1], "r²SCAN+rVV10": [-0.08, 0.89, 4.9, 6.4, 7.4], "optB88-vdW": [0.09, 0.99, 3.9, 5.5, 6.7], "RPBE": [0.12, 0.99, 3.9, 5.5, 6.7], "bonds_at_the_saddle": "C–H 1.51 Å", "log10_prefactor": 14.2}, {"step": "CF3CO* + C* → CC(CF3)O*", "rev-vdW-DF2": [0.24, 1.22, 0.0, 2.2, 3.8], "r²SCAN+rVV10": [0.3, 1.29, -0.8, 1.6, 3.2], "optB88-vdW": [0.3, 1.25, -0.3, 1.9, 3.6], "RPBE": [0.61, 1.48, -2.7, 0.0, 1.9], "bonds_at_the_saddle": "C–C 2.24 Å", "log10_prefactor": 12.9}, {"step": "CF3CO* + H* → CF3CHO*", "rev-vdW-DF2": [0.56, 0.82, 4.2, 5.7, 6.8], "r²SCAN+rVV10": [0.65, 0.85, 3.8, 5.4, 6.5], "optB88-vdW": [0.49, 0.82, 4.1, 5.6, 6.7], "RPBE": [0.64, 0.9, 3.2, 4.9, 6.1], "bonds_at_the_saddle": "C–H 1.44 Å", "log10_prefactor": 12.9}, {"step": "CF3CHO* → CF3CHO(g)", "rev-vdW-DF2": [1.89, 1.89, -1.5, 1.9, 4.2], "r²SCAN+rVV10": [2.22, 2.22, -5.0, -1.0, 1.7], "optB88-vdW": [1.92, 1.92, -1.7, 1.7, 4.0], "RPBE": [1.03, 1.03, 7.7, 9.5, 10.7], "log10_prefactor": 18.5}, {"step": "Ir* → Ir(s)", "reaction_energy_eV": {"rev-vdW-DF2": -0.52, "r²SCAN+rVV10": -0.51, "optB88-vdW": -0.49, "RPBE": -0.47}}]}, {"dose": "NH3", "sum": "CC(CF3)O* + NH3(g) → CF3CHO(g) + HCN(g) + 1/2 H2(g)", "steps": [{"step": "CC(CF3)O* → CF3CO* + C*", "rev-vdW-DF2": [-0.24, 0.98, 3.0, 4.8, 6.0], "r²SCAN+rVV10": [-0.3, 1.0, 2.8, 4.6, 5.9], "optB88-vdW": [-0.3, 0.95, 3.3, 5.0, 6.2], "RPBE": [-0.61, 0.87, 4.1, 5.7, 6.8], "bonds_at_the_saddle": "C–C 2.24 Å", "log10_prefactor": 13.3}, {"step": "NH3(g) → NH3*", "rev-vdW-DF2": [-1.46, 0.0, 5.3, 5.2, 5.2], "r²SCAN+rVV10": [-1.63, 0.0, 5.3, 5.2, 5.2], "optB88-vdW": [-1.43, 0.0, 5.3, 5.2, 5.2], "RPBE": [-0.95, 0.0, 5.3, 5.2, 5.2]}, {"step": "NH3* → NH2* + H*", "rev-vdW-DF2": [-0.61, 0.92, 4.3, 5.8, 6.8], "r²SCAN+rVV10": [-0.71, 0.9, 4.5, 5.9, 6.9], "optB88-vdW": [-0.57, 0.96, 3.8, 5.3, 6.4], "RPBE": [-0.53, 0.99, 3.5, 5.1, 6.2], "bonds_at_the_saddle": "N–H 1.37 Å", "log10_prefactor": 13.8}, {"step": "NH2* → NH* + H*", "rev-vdW-DF2": [0.11, 1.38, 0.6, 2.8, 4.4], "r²SCAN+rVV10": [0.07, 1.41, 0.3, 2.5, 4.1], "optB88-vdW": [0.14, 1.44, -0.1, 2.2, 3.9], "RPBE": [0.14, 1.51, -0.8, 1.6, 3.4], "bonds_at_the_saddle": "N–H 1.48 Å", "log10_prefactor": 14.9}, {"step": "NH* → H* + N*", "rev-vdW-DF2": [-0.14, 1.17, 2.2, 4.1, 5.4], "r²SCAN+rVV10": [-0.24, 1.15, 2.4, 4.2, 5.5], "optB88-vdW": [-0.11, 1.23, 1.5, 3.5, 4.9], "RPBE": [-0.13, 1.27, 1.0, 3.1, 4.6], "bonds_at_the_saddle": "N–H 1.41 Å", "log10_prefactor": 14.3}, {"step": "CF3CO* + H* → CF3CHO*", "values": "as above"}, {"step": "CF3CHO* → CF3CHO(g)", "values": "as above"}, {"step": "C* + N* → CN*", "rev-vdW-DF2": [0.1, 1.28, -0.5, 1.8, 3.5], "r²SCAN+rVV10": [0.18, 1.38, -1.7, 0.9, 2.7], "optB88-vdW": [0.16, 1.32, -1.0, 1.5, 3.2], "RPBE": [0.27, 1.41, -1.9, 0.7, 2.5], "bonds_at_the_saddle": "C–N 2.09 Å", "log10_prefactor": 13.1}, {"step": "CN* + H* → HCN*", "rev-vdW-DF2": [0.4, 0.92, 3.3, 5.0, 6.3], "r²SCAN+rVV10": [0.54, 0.98, 2.7, 4.5, 5.8], "optB88-vdW": [0.24, 0.92, 3.3, 5.0, 6.2], "RPBE": [0.12, 0.92, 3.3, 5.0, 6.2], "bonds_at_the_saddle": "C–H 1.49 Å", "log10_prefactor": 13.1}, {"step": "HCN* → HCN(g)", "rev-vdW-DF2": [2.01, 2.01, -4.5, -0.9, 1.6], "r²SCAN+rVV10": [2.27, 2.27, -7.3, -3.2, -0.4], "optB88-vdW": [1.92, 1.92, -3.6, -0.1, 2.3], "RPBE": [1.42, 1.42, 1.8, 4.3, 6.0], "log10_prefactor": 16.7}, {"step": "2 H* → H2*, with no saddle by assumption", "times": "1/2", "note": "Many starts of H2* fell apart as they relaxed on the learned potential PET-MAD, so the simulation lets it split and rejoin with no saddle, beside any path that has one. DFT didn't test that.", "reaction_energy_eV": {"rev-vdW-DF2": 1.48, "r²SCAN+rVV10": 1.76, "optB88-vdW": 1.35, "RPBE": 1.31}}, {"step": "H2* → H2(g)", "times": "1/2", "rev-vdW-DF2": [0.06, 0.06, 11.6, 11.6, 11.5], "r²SCAN+rVV10": [0.07, 0.07, 11.5, 11.5, 11.4], "optB88-vdW": [0.07, 0.07, 11.4, 11.4, 11.4], "RPBE": [-0.02, 0.0, 12.4, 12.2, 12.1], "log10_prefactor": 12.1}]}]}, "competing_reactions": {"fastest_steps_of_each_reactant_and_ligand": {"Ir(hfac)(CO)2*": [{"step": "Ir(hfac)(CO)2* → Ir(hfac)(CO)* + CO*", "rev-vdW-DF2": [-0.77, 0.02, 12.7, 12.8, 12.8], "r²SCAN+rVV10": [-0.87, 0.01, 12.8, 12.8, 12.8], "optB88-vdW": [-0.74, 0.01, 12.8, 12.8, 12.8], "RPBE": [-0.8, 0.0, 12.9, 12.9, 12.9], "bonds_at_the_saddle": "Ir–C 2.30 Å", "log10_prefactor": 12.9}, {"step": "Ir(hfac)(CO)2* → Ir(CO)2* + hfac*", "values": "as above"}, {"step": "Ir(hfac)(CO)2* + H* → Ir(CO)2* + Hhfac*", "note": "Its top isn't a converged saddle, but is held where a learned potential's was.", "rev-vdW-DF2": [-0.38, 1.29, -0.1, 2.3, 3.9], "r²SCAN+rVV10": [-0.37, 1.4, -1.4, 1.2, 3.1], "optB88-vdW": [-0.34, 1.28, -0.1, 2.3, 4.0], "RPBE": [-0.63, 1.22, 0.6, 2.9, 4.5], "log10_prefactor": 13.6}, {"step": "Ir(hfac)(CO)2* → Ir(hfac)(CO)2(g)", "rev-vdW-DF2": [4.2, 4.2, -26.5, -18.7, -13.3], "r²SCAN+rVV10": [5.01, 5.01, -35.1, -25.8, -19.3], "optB88-vdW": [4.12, 4.12, -25.7, -18.0, -12.7], "RPBE": [1.64, 1.64, 0.7, 3.8, 5.9], "log10_prefactor": 18.2}], "NH3*": [{"step": "NH3* + F* → NH2* + HF*", "rev-vdW-DF2": [0.24, 0.8, 5.0, 6.4, 7.3], "r²SCAN+rVV10": [0.34, 0.91, 3.9, 5.5, 6.6], "optB88-vdW": [0.28, 0.83, 4.8, 6.2, 7.1], "RPBE": [0.2, 0.72, 5.9, 7.1, 8.0], "bonds_at_the_saddle": "N–H 1.84 Å, H–F 0.98 Å", "log10_prefactor": 13.4}, {"step": "NH3* + O* → NH2* + OH*", "rev-vdW-DF2": [-0.32, 0.82, 5.0, 6.3, 7.2], "r²SCAN+rVV10": [-0.39, 0.89, 4.2, 5.6, 6.6], "optB88-vdW": [-0.3, 0.82, 4.9, 6.2, 7.1], "RPBE": [-0.26, 0.75, 5.7, 6.9, 7.7], "bonds_at_the_saddle": "N–H 1.47 Å, H–O 1.09 Å", "log10_prefactor": 13.4}, {"step": "NH3* → NH2* + H*", "values": "as above"}, {"step": "NH3* → NH3(g)", "rev-vdW-DF2": [1.46, 1.46, 1.0, 3.4, 5.1], "r²SCAN+rVV10": [1.63, 1.63, -0.8, 2.0, 3.9], "optB88-vdW": [1.43, 1.43, 1.3, 3.7, 5.4], "RPBE": [0.95, 0.95, 6.4, 7.9, 9.0], "log10_prefactor": 16.3}], "CO*": [{"step": "CO* → CO(g)", "values": "as above"}, {"step": "CO* → C* + O*", "rev-vdW-DF2": [0.77, 2.07, -9.9, -6.1, -3.5], "r²SCAN+rVV10": [0.7, 2.1, -10.2, -6.4, -3.7], "optB88-vdW": [0.83, 2.17, -11.0, -7.0, -4.3], "RPBE": [1.08, 2.54, -14.8, -10.2, -7.0], "bonds_at_the_saddle": "C–O 1.97 Å", "log10_prefactor": 12.1}], "hfac*": [{"step": "hfac* → CHC(CF3)O* + CF3CO*", "values": "as above"}, {"step": "hfac* → CF3C(O)CC(CF3)O* + H*", "rev-vdW-DF2": [-0.26, 0.77, 5.7, 7.0, 7.9], "r²SCAN+rVV10": [-0.3, 0.81, 5.4, 6.7, 7.7], "optB88-vdW": [-0.25, 0.8, 5.5, 6.8, 7.7], "RPBE": [-0.39, 0.68, 6.7, 7.8, 8.6], "bonds_at_the_saddle": "C–H 1.44 Å", "log10_prefactor": 13.8}, {"step": "hfac* + NH3* → Hhfac* + NH2*", "rev-vdW-DF2": [-0.2, 1.19, 0.6, 2.7, 4.1], "r²SCAN+rVV10": [-0.3, 1.26, -0.2, 2.0, 3.5], "optB88-vdW": [-0.18, 1.18, 0.7, 2.7, 4.1], "RPBE": [0.01, 1.21, 0.3, 2.4, 3.9], "bonds_at_the_saddle": "N–H 1.89 Å, O–H 1.03 Å", "log10_prefactor": 13.1}]}, "the_precursor_alone": {"about": "One dose and purge of the precursor on the clean face at 400 °C, in rev-vdW-DF2's simulation.", "gases_given_off_less_taken_up_per_nm2": {"CO(g)": 12, "Ir(hfac)(CO)2(g)": -4.1, "CF3CHO(g)": 3.6, "HF(g)": 0.49, "CF2CO(g)": 0.21}, "left_on_each_nm2": {"CF*": 4.2, "CF2*": 4.2, "F*": 0.17}, "one_of_its_routes": "Ir(hfac)(CO)2(g) → Ir(s) + CF3CHO(g) + 3 CO(g) + CF2* + CF*", "steps": [{"step": "Ir(hfac)(CO)2(g) → Ir(hfac)(CO)2*", "values": "as above"}, {"step": "Ir(hfac)(CO)2* → Ir(hfac)(CO)* + CO*", "values": "as above"}, {"step": "Ir(hfac)(CO)* → Ir(CO)* + hfac*", "note": "Its lowest proposed path had no saddle. Any further barrier is the height of a pose on that path over the lowest one.", "rev-vdW-DF2": [-0.36, 0.26, 11.0, 11.6, 12.0], "r²SCAN+rVV10": [-0.33, 0.28, 10.8, 11.4, 11.9], "optB88-vdW": [-0.35, 0.17, 11.9, 12.4, 12.7], "RPBE": [-0.86, 0.0, 13.0, 13.1, 13.1], "log10_prefactor": 13.9}, {"step": "hfac* → CHC(CF3)O* + CF3CO*", "values": "as above"}, {"step": "CHC(CF3)O* → CF3CO* + CH*", "values": "as above"}, {"step": "CF3CO* → CF2CO* + F*", "rev-vdW-DF2": [-0.2, 1.14, 1.5, 3.5, 5.0], "r²SCAN+rVV10": [-0.41, 1.23, 0.5, 2.8, 4.3], "optB88-vdW": [-0.12, 1.12, 1.7, 3.7, 5.2], "RPBE": [0.47, 1.28, 0.0, 2.3, 3.9], "bonds_at_the_saddle": "C–F 2.07 Å", "log10_prefactor": 13.6}, {"step": "CF2CO* → CF2* + CO*", "rev-vdW-DF2": [-1.67, 0.18, 13.0, 13.1, 13.1], "r²SCAN+rVV10": [-1.66, 0.35, 11.3, 11.9, 12.4], "optB88-vdW": [-1.76, 0.07, 13.0, 13.1, 13.1], "RPBE": [-2.33, 0.0, 13.0, 13.1, 13.1], "bonds_at_the_saddle": "C–C 1.80 Å", "log10_prefactor": 14.6}, {"step": "Ir(CO)* → Ir* + CO*", "values": "as above"}, {"step": "CO* → CO(g)", "times": "3", "values": "as above"}, {"step": "CH* → C* + H*", "values": "as above"}, {"step": "CF3CO* + H* → CF3CHO*", "values": "as above"}, {"step": "CF3CHO* → CF3CHO(g)", "values": "as above"}, {"step": "C* + F* → CF*", "rev-vdW-DF2": [0.16, 1.2, 0.4, 2.6, 4.1], "r²SCAN+rVV10": [0.34, 1.38, -1.5, 1.0, 2.8], "optB88-vdW": [0.21, 1.28, -0.4, 1.9, 3.6], "RPBE": [0.08, 1.3, -0.7, 1.7, 3.4], "bonds_at_the_saddle": "C–F 1.88 Å", "log10_prefactor": 13.1}, {"step": "Ir* → Ir(s)", "values": "as above"}]}, "by_thermodynamics": {"about": "Each reactant's most favourable overall reaction by itself or with the film, whatever its rate, among the calculated solids and this network's gases, by rev-vdW-DF2's free energy at 300 °C.", "Ir(hfac)(CO)2": {"reaction": "Ir(hfac)(CO)2(g) → 5/6 IrF6(s) + 1/6 Ir(s) + 5 C(s) + 2 CO2(g) + HF(g)", "electronic energy, and free energy at 200, 300 and 400 °C with each gas at 1 bar, in eV": {"rev-vdW-DF2": [-0.59, -1.8, -2.03, -2.26], "r²SCAN+rVV10": [-0.62, -1.82, -2.05, -2.28], "optB88-vdW": [-0.9, -2.1, -2.33, -2.56], "RPBE": [0.02, -1.19, -1.42, -1.65]}, "agreement": "The functionals agree on the sign at 300 °C, where they differ by up to 0.91 eV, or 46% of its mean size."}, "NH3": {"reaction": "NH3(g) → 3/2 H2(g) + 1/2 N2(g)", "electronic energy, and free energy at 200, 300 and 400 °C with each gas at 1 bar, in eV": {"rev-vdW-DF2": [0.84, -0.01, -0.12, -0.24], "r²SCAN+rVV10": [0.99, 0.14, 0.03, -0.09], "optB88-vdW": [0.77, -0.08, -0.19, -0.31], "RPBE": [0.8, -0.05, -0.16, -0.28]}, "agreement": "The functionals disagree on the sign at 300 °C, where they differ by up to 0.22 eV, or 176% of its mean size."}}, "decomposition_in_the_gas": {"method": "Single points in Gaussian bases in our DFT code, on PBE0-D3(BJ) structures, for the single steps that a search with the learned potential OrbMol-v2 found likeliest. Saddles have transition-state theory's rates, and bonds that break without one a ceiling, from rejoining at every collision. The rates are for 10 Pa of the vapour in 100 Pa of N2, and are forward ones alone, so less is lost where the products rejoin. Surfaces, chains and routes of several steps aren't counted, and can be far faster. Against 5 measured rates of silanes' and aluminium alkyls' eliminations at high pressure, the rates were off by a mean factor of 18.1 in ωB97M-V, 19.8 in PBE0-D3(BJ) and 86.0 in r²SCAN-D4. As free-energy barriers, in ωB97M-V, 8 differences between them of over 0.2 eV (0.68 on average) were 29% off, and 100% had the right sign. So ωB97M-V missed our pass mark (tenfold, with differences under 50% off and 85% right in sign). No transition metal's rate was checked, nor the slowing at low pressure. These rates aren't in the simulation.", "Ir(hfac)(CO)2": {"fastest_at_400_°C": "Ir(hfac)(CO)2 → Ir(hfac)(CO) + CO", "log10 of a ceiling on the calculated channels' forward rate per second at 200, 300 and 400 °C": {"ωB97M-V": [-11.9, -6.6, -2.9], "PBE0-D3(BJ)": [-14.6, -9.0, -4.9], "r²SCAN-D4": [-12.3, -7.7, -4.5], "ωB97M(2)": [-13.8, -8.2, -4.3], "CCSD(T)": [-13.0, -7.5, -3.6]}}, "NH3": {"fastest_at_400_°C": "NH3 → NH2 + H", "log10 of a ceiling on the calculated channels' forward rate per second at 200, 300 and 400 °C": {"ωB97M-V": [-38.2, -29.6, -23.6], "PBE0-D3(BJ)": [-36.8, -28.6, -22.7], "r²SCAN-D4": [-36.3, -28.1, -22.3], "ωB97M(2)": [-38.4, -29.8, -23.8], "CCSD(T)": [-37.9, -29.4, -23.5]}}}}, "simulated_growth": {"about": "Simulated every 25 °C. Growth is the metal's atoms a nm² in the last cycle, and counts from 0.15. It's unlimited, as in chemical vapour deposition, if it's over 30 or if a dose of the precursor by itself still deposits over a quarter as much after 200 to 1,900 s of it, on the shared steps, which lack any traps or routes that this cycle's add. That deposit may then still be changing, by tenfold or more. What one reactant deposits otherwise is named at about that share, and etching is a net loss of the metal. Such rates assume an endless supply of gas. Self-limited growth needn't be saturated, since the cycle may clear the residues that stop a reactant by itself. A window is where growth is self-limited, the metal's share of the deposit is within 9 at.% of the film's, the precursor doesn't go on depositing with its residues, and no foreign solid is named. One is named only if it's favoured at the end of every dose (in unlimited growth, of the precursor's), among the elements and the incomplete set of compounds, nearly all binary, that were calculated. The face also has to hold over one atom a nm² of each of its foreign elements, even if only in whole ligands, so a solid may be favoured within a window too. Of several, the one that gains most for each of its atoms is named, though another may be more stable. Where the cycles swing, and no solid passes that test in all of them, one that passes it in over half of them is named. All four functionals put every checked deposition from a halide, a carbonyl or RuO4 too far uphill, by about half of its enthalpy's mean size, so a lack of growth, or etching, may be false even where they agree.", "doubt": "In the model all sites are alike, and each fragment and top has the best place that was found, so on this face every site can act as the step's edge, and the terraces have no paths of their own. As the precursor lands, a ligand already lets go of much of its hold on the metal, so its binding includes that, and its first barriers aren't those of the whole molecule. Whether a search finds such a form is partly chance, and can make similar precursors' binding differ by over 2 eV. The precursor's carbon has no sink in the model's main runs, so any that stays shuts the face, and limits the growth by assumption. A lack of deposition by the precursor alone, or a window's upper end, is therefore no sign that it's stable. In the other limit, if its carbon can also become graphite with no barrier, which may be too easy, the precursor alone still stops up to 650 °C in rev-vdW-DF2. Other residues, or fragments that don't reach bare C, can still shut the face, so that is no sign of stability either.", "rev-vdW-DF2": {"outcomes": {"50 to 200 °C": "no growth of Ir, with solid C favoured", "225 to 250 °C": "self-limited growth, with solid C favoured", "275 to 650 °C": "self-limited growth"}, "°C": [100, 150, 200, 250, 300, 350, 400], "Ir in a cycle": [0, 0.011, 0.15, 3.1, 4.0, 4.0, 3.9], "Ir from the precursor alone, with no sink for its carbon": [0, 0, 0, 0, 0, 0, 0], "Ir from the precursor alone, if its residues can form solids, and its carbon graphite, with no barrier": [0, 0, 0, 0, 0, 0, 0], "still_changing_in_the_last_cycle": "100 and 225 °C", "earlier_cycles_that_did_grow_where_the_last_doesn't,_if_ten_or_more": {"175 °C": 36, "200 °C": 38}, "where_the_layer_swings_from_cycle_to_cycle_so_that_the_last_ones'_mean_is_given": "375 °C", "C left in broken ligands by its first dose": [8.4, 11, 11, 11, 12, 10, 8.4], "at_200_°C_where_the_cycles_give_no_growth": {"left_on_each_nm2": {"H*": 4.8, "N*": 2.8, "CHC*": 2.7, "CF*": 2.4}, "most_limiting_step": "C* + N* → CN*, in the dose and purge of NH3. Its barrier on the bare face is 1.28 eV. Made ten times faster both ways, it raises the growth a few cycles later from 0.15 to 0.23, the most of 23 tried that pile up no residue. Over the last 20 of 200 more cycles the mean growth is 0.26 with that haste, and 0.15 without."}}, "r²SCAN+rVV10": {"outcomes": {"50 to 200 °C": "no growth of Ir, with solid C favoured", "225 to 275 °C": "self-limited growth, with solid C favoured", "300 to 650 °C": "self-limited growth"}, "°C": [100, 150, 200, 250, 300, 350, 400], "Ir in a cycle": [0.0056, 0.01, 0.065, 1.2, 5.3, 4.5, 4.1], "Ir from the precursor alone, with no sink for its carbon": [0, 0, 0.023, 0, 0, 0, 0], "Ir from the precursor alone, if its residues can form solids, and its carbon graphite, with no barrier": [0, 0, 0.015, 0, 0, 0, 0], "still_changing_in_the_last_cycle": "200 °C", "where_the_layer_swings_from_cycle_to_cycle_so_that_the_last_ones'_mean_is_given": "450 °C", "C left in broken ligands by its first dose": [8.4, 8.8, 12, 11, 12, 12, 10], "at_200_°C_where_the_cycles_give_no_growth": {"left_on_each_nm2": {"H*": 5.6, "CC(CF3)O*": 2.6, "N*": 2.4, "CHC*": 1.3}, "most_limiting_step": "None was confirmed. Making CC(CF3)O* → CF3CO* + C* ten times faster both ways raises the growth a few cycles later from 0.067 to 0.11, the most of 28 tried that pile up no residue, but that gain fades. Over the last 20 of 200 more cycles the mean growth is 0.13 with that haste, and 0.1 without. No other step was followed so long."}}, "optB88-vdW": {"outcomes": {"50 to 150 °C": "no growth of Ir, with solid C favoured", "175 to 250 °C": "self-limited growth, with solid C favoured", "275 to 650 °C": "self-limited growth"}, "°C": [100, 150, 200, 250, 300, 350, 400], "Ir in a cycle": [0, 0.018, 0.3, 2.1, 3.4, 3.5, 3.8], "Ir from the precursor alone, with no sink for its carbon": [0, 0, 0, 0, 0, 0, 0], "Ir from the precursor alone, if its residues can form solids, and its carbon graphite, with no barrier": [0, 0, 0, 0, 0, 0, 0], "still_changing_in_the_last_cycle": "175 °C", "where_the_layer_swings_from_cycle_to_cycle_so_that_the_last_ones'_mean_is_given": "325 to 350 °C", "C left in broken ligands by its first dose": [8.4, 12, 11, 10, 10, 8.2, 8.3], "at_150_°C_where_the_cycles_give_no_growth": {"left_on_each_nm2": {"H*": 5.5, "NH2*": 2.4, "CHC(CF3)O*": 1.9, "CC(CF3)O*": 1.6}, "most_limiting_step": "None was confirmed. Making C* + N* → CN* ten times faster both ways raises the growth a few cycles later from 0.021 to 0.17, the most of 23 tried that pile up no residue, but that gain fades. Over the last 20 of 200 more cycles the mean growth is 0.016 with that haste, and 0.04 without. No other step was followed so long."}}, "RPBE": {"outcomes": {"50 to 150 °C": "no growth of Ir, with solid C favoured", "175 to 200 °C": "self-limited growth, with solid C favoured", "225 to 650 °C": "self-limited growth"}, "°C": [100, 150, 200, 250, 300, 350, 400], "Ir in a cycle": [0.006, 0.06, 0.52, 2.8, 3.0, 2.8, 2.6], "Ir from the precursor alone, with no sink for its carbon": [0, 0.023, 0, 0, 0, 0, 0], "Ir from the precursor alone, if its residues can form solids, and its carbon graphite, with no barrier": [0, 0.011, 0, 0, 0, 0, 0], "still_changing_in_the_last_cycle": "75 and 150 °C", "earlier_cycles_that_did_grow_where_the_last_doesn't,_if_ten_or_more": {"150 °C": 20}, "C left in broken ligands by its first dose": [7.0, 11, 8.8, 10, 8.4, 6.4, 6.4], "at_150_°C_where_the_cycles_give_no_growth": {"left_on_each_nm2": {"N*": 3.2, "C2*": 2.5, "CHC*": 1.7, "CHC(CF3)O*": 0.69}, "most_limiting_step": "None was confirmed. Making CHC(CF3)O* → CF3CO* + CH* ten times faster both ways raises the growth a few cycles later from 0.057 to 0.15, the most of 17 tried that pile up no residue, but that gain fades. Over the last 20 of 200 more cycles the mean growth is 0.029 with that haste, and 0.035 without. No other step was followed so long."}}, "rev-vdW-DF2, if every adsorbate crowds every other": {"50 to 250 °C": "no growth of Ir, with solid C favoured", "275 °C": "self-limited growth, with solid C favoured", "300 to 650 °C": "self-limited growth"}}, "one_simulated_cycle": {"about": "Cycle 12 of rev-vdW-DF2's simulation at 350 °C, on each nm². Only the largest amounts are given.", "doses": [{"dose": "Ir(hfac)(CO)2", "gases_given_off_less_taken_up": {"CO(g)": 10, "Ir(hfac)(CO)2(g)": -4.0, "CF3CHO(g)": 3.9, "N2(g)": 0.16, "HF(g)": 0.028, "HCN(g)": 0.017}, "left_after_its_purge": {"CC(CF3)O*": 3.8, "N*": 1.2, "CF*": 0.73, "C2*": 0.39}}, {"dose": "NH3", "gases_given_off_less_taken_up": {"H2(g)": 64000, "NH3(g)": -43000, "N2(g)": 21000, "HF(g)": 7.2, "HCN(g)": 6.4, "CF3CHO(g)": 1.6, "CO(g)": 0.26}, "left_after_its_purge": {"CO*": 1.9, "N*": 1.4, "C2*": 0.42, "C*": 0.15, "CN*": 0.072}}]}, "simulated_window_up_to_400_°C": {"rev-vdW-DF2": "275 to 400 °C", "r²SCAN+rVV10": "300 to 400 °C", "optB88-vdW": "275 to 400 °C", "RPBE": "225 to 400 °C", "agreement": "All have one, and share 300 to 400 °C.", "rev-vdW-DF2, if every adsorbate crowds every other": "300 to 400 °C", "what the precursor's own deposition leaves of each window if its carbon can also become graphite with no barrier": {"rev-vdW-DF2": "275 to 400 °C", "r²SCAN+rVV10": "300 to 400 °C", "optB88-vdW": "275 to 400 °C", "RPBE": "225 to 400 °C"}, "caveat": "Within rev-vdW-DF2's window, a long dose of the precursor by itself favours solid C. It might go on decomposing on that solid, which the model can't show, so a real window may end far lower.", "solids_within_a_cycle": "At 350 °C rev-vdW-DF2 favours solid C after Ir(hfac)(CO)2, by 1.01 eV an atom. The model keeps such atoms on top, for another dose to remove, so a real film may be less pure, or that solid.", "self-limited growth, without the window's other conditions": {"rev-vdW-DF2": "225 to 400 °C", "r²SCAN+rVV10": "225 to 400 °C", "optB88-vdW": "175 to 400 °C", "RPBE": "175 to 400 °C"}}}